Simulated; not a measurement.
{"formula": "CuInSiS4", "space_group": "I-4", "property": "piezoelectric response", "method": {"name": "r²SCAN, from the Berry phases and stresses of strained cells, the Born charges and the vibrations at Γ, at 0 K", "program": "dft", "known_error": "In our tests of r²SCAN on three crystals like wurtzite, d₃₃ was 2 to 20% from the measured one, and a soft crystal's coefficients, or those whose electrons' and atoms' parts largely cancel, can be much further off."}, "notes": ["The coefficients are the independent ones of one domain, in Voigt's notation, with x along a and y in the plane of a and b. e is for a held strain, and d for a free crystal. Both change sign in the inverted crystal.", "The remaining notes are on the crystal's structure and ground state.", "r²SCAN puts Cu's and Ag's filled d levels too high, so such a compound's gap is typically 0.6 to 1.1 eV too narrow, and can close."], "values": {"largest_longitudinal_e_C_per_m2": 0.26, "largest_longitudinal_d_pC_per_N": 4.6, "largest_shear_d_pC_per_N": 14.8, "size_of_hydrostatic_d_pC_per_N": 0.0, "largest_longitudinal_g_mV_m_per_N": 56.7, "largest_thickness_coupling_k2_percent": 0.9, "largest_shear_thickness_coupling_k2_percent": 2.7, "largest_clamped_film_e31f_C_per_m2": 0.35, "largest_harvesting_figure_GPa": 1.4, "e_C_per_m2": {"e14": 0.15, "e15": 0.08, "e31": 0.15, "e36": 0.31}, "d_pC_per_N": {"d14": 4.2, "d15": 2.1, "d31": 3.9, "d36": 12.5}, "elastic_constants_GPa": {"C11": 68.9, "C12": 27.0, "C13": 42.3, "C33": 68.0, "C44": 36.3, "C66": 26.0, "C16": -1.5}}, "structure": {"cell": {"a": 5.597, "c": 9.74}, "sites": [["Cu", "2a", 0, 0, 0], ["In", "2b", 0, 0, 0.5], ["Si", "2c", 0, 0.5, 0.25], ["S", "8g", 0.2167, 0.2547, 0.1375]], "relaxed_in": "r²SCAN", "starting_structure": "a calculated one, made by putting other elements into a structure from the Materials Project or the Crystallography Open Database and relaxing it with the learned potential PET-OMat"}, "ground_state": {"method": "r²SCAN", "program": "dft", "energy_above_hull_meV_per_atom": 0, "magnetic_order": "none"}, "notes_on_the_results": {"notes": ["The longitudinal e is largest in size along (x, y, z) = (0.69, 0.43, 0.58), at +0.26 C/m². Of that, −0.54 comes from the electrons with the atoms held, and +0.80 from the atoms' shifts.", "A plate's most nearly longitudinal thickness vibration has a coupling k² of up to 0.9%, with the plate's normal along (x, y, z) = (0.72, 0.43, 0.54). Along it, the static permittivity with the cell held is 9.0, and the stiffness against stretching is 89 GPa. A shear thickness vibration's k² is up to 2.7%, with the normal along (x, y, z) = (0.19, 0.72, 0.66). Its motion is along (x, y, z) = (0.97, −0.22, −0.07), with an e of 0.26 C/m² in size and a stiffness at zero field of 29.2 GPa. The static permittivity along that normal is 9.1.", "In a film that its substrate holds in the plane, the transverse coefficient e₃₁,f, which is the charge on its faces for a stretch in the plane, is up to 0.35 C/m² in size, with the film's normal along c. With that normal, e₃₁,f is −0.35 C/m² for a stretch along (x, y, z) = (−0.54, 0.84, 0.00), against +0.35 for one across that. Of the −0.35, +0.52 comes from the electrons with the atoms held, and −0.87 from the atoms' shifts. The harvesting figure e₃₁,f²/ε is up to 1.4 GPa, with the normal along c, where the film's relative permittivity is 9.6.", "In size, the largest longitudinal d is 4.6 pC/N, along (x, y, z) = (0.71, 0.41, 0.58). The largest voltage coefficient g of a plate with electrodes on its faces, which is d over the free crystal's permittivity, both along its normal, is 56.7 mV m/N, along (x, y, z) = (0.72, 0.41, 0.56). The largest shear coefficient of any cut is 14.8 pC/N in size, with the field along c, and the shear in the plane normal to the field. The crystal isn't polar, so an equal pressure on all sides gives no polarisation."]}, "run_times": {"this_property": ["r²SCAN DFPT Γ-point phonons, permittivity and Born charges with their ground state (7 atoms, 5×5×5 k-mesh, further k-points of its own for the field's response): 25 s on 16 vCPUs (AMD EPYC).", "r²SCAN single point with Berry-phase polarisation, 5 runs (7 atoms, 6×6×6 k-mesh): 10 to 24 s each on 4 vCPUs (AMD EPYC), summing to 87 s.", "Together these used 12 vCPU-minutes."]}}